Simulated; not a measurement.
{"formula": "C12H12FNO3", "space_group": "P-1", "property": "spin–orbit splittings at the band edges", "method": {"name": "r²SCAN with spin–orbit coupling", "program": "dft", "known_error": "In our tests on 11 semiconductors with no atom heavier than tellurium, r²SCAN's split-off energies were typically 5% under the measured ones (in Carrier and Wei, arXiv:cond-mat/0403409), while its gaps are usually too narrow, and its spin splittings have had only one test against measurement (Sakano et al., arXiv:1205.3005)."}, "notes": ["The bands, and so the gap, were made self-consistent with spin–orbit coupling, with no atom moved.", "The crystal has an inversion, which with time reversal keeps every level twofold, so no band's spins are split.", "Coordinates of k are in the reciprocal axes of the conventional cell.", "The remaining notes are on the crystal's structure and ground state.", "In a crystal of molecules, the gap in r²SCAN+rVV10 was typically 35 to 45% narrower than by G₀W₀ in our tests."], "structure": {"cell": {"a": 7.55, "b": 7.578, "c": 9.696, "alpha": 98.79, "beta": 107.46, "gamma": 92.06}, "sites": [["C", "2i", 0.0042, 0.0204, 0.2916], ["C", "2i", 0.0306, 0.7859, 0.0479], ["C", "2i", 0.126, 0.596, 0.3857], ["C", "2i", 0.1409, 0.1962, 0.928], ["C", "2i", 0.1533, 0.0788, 0.8066], ["C", "2i", 0.1775, 0.0042, 0.2689], ["C", "2i", 0.1855, 0.8869, 0.1455], ["C", "2i", 0.3023, 0.7118, 0.4688], ["C", "2i", 0.3335, 0.5933, 0.8211], ["C", "2i", 0.3626, 0.2101, 0.4859], ["C", "2i", 0.4714, 0.6921, 0.4279], ["C", "2i", 0.475, 0.5636, 0.2997], ["H", "2i", -0.0116, 0.1097, 0.3847], ["H", "2i", 0.0249, 0.6207, 0.4446], ["H", "2i", 0.0437, 0.6946, 0.9548], ["H", "2i", 0.07, 0.6255, 0.275], ["H", "2i", 0.1512, 0.4545, 0.3723], ["H", "2i", 0.19, 0.6272, 0.7871], ["H", "2i", 0.2626, 0.2745, 1.0054], ["H", "2i", 0.2862, 0.0631, 0.7873], ["H", "2i", 0.24, 0.2256, 0.521], ["H", "2i", 0.3631, 0.5368, 0.9217], ["H", "2i", 0.427, 0.7128, 0.8378], ["H", "2i", 0.4649, 0.085, 0.3364], ["O", "2i", 0.3021, 0.8253, 0.5763], ["O", "2i", 0.339, 0.4843, 0.2047], ["O", "2i", 0.3494, 0.4632, 0.7022], ["N", "2i", 0.3428, 0.0987, 0.3617], ["F", "2i", 0.3534, 0.8741, 0.1231]], "relaxed_in": "r²SCAN+rVV10", "starting_structure": "a measured one from the Crystallography Open Database"}, "values": {"r²SCAN_gap_without_the_coupling_eV": 2.53, "r²SCAN_gap_with_the_coupling_eV": 2.53, "valence_top_at": "zone-boundary point k = (0.5, 0, 0)", "conduction_bottom_at": "zone-boundary point k = (0, 0, 0.5)", "valence_spin_splitting_meV": 0, "valence_spin_splitting_coefficient_α_eV_Å": 0, "conduction_spin_splitting_meV": 0, "conduction_spin_splitting_coefficient_α_eV_Å": 0}, "ground_state": {"method": "r²SCAN+rVV10", "program": "dft", "energy_above_hull_meV_per_atom": 242, "magnetic_order": "none"}, "notes_on_the_results": {"notes": ["Without the coupling, neither edge is a threefold level that lies clear of the other bands, so no split-off energy is given.", "The remaining notes are on the crystal's structure and ground state.", "Its volume ends 6% smaller than in the measured structure from which it began. The calculation leaves out thermal and zero-point expansion."]}, "run_times": {"this_property": ["r²SCAN single point, 2 runs (58 atoms): 10 s (18 k-points) and 13 s (96 k-points) on 16 vCPUs.", "r²SCAN single point with band energies, 2 runs (58 atoms, 18 k-points): 14 s (bands at 29 k-points) and 16 s (bands at 106 k-points) on 16 vCPUs.", "r²SCAN+SOC single point with band energies (58 atoms, 18 k-points, with a search for the band edges over many further k-points): 16 s on 16 vCPUs (AMD EPYC).", "Together these used 18 vCPU-minutes."]}}